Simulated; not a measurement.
{"formula": "ScRh6SiP3", "space_group": "P-6", "property": "orbital make-up of the electronic states", "method": {"name": "r²SCAN, with Löwdin's projections of the states", "program": "our DFT code", "known_error": "In our tests on 61 crystals, our DFT code and VASP agreed within 0.05 eV on a centre and 1 point on a share nine times in ten, but another choice of orbitals often changes a share by 10 to 60% of itself, and typically moves a centre by 0.1 eV, or by 0.3 for an early metal's d and 0.7 for a metal's p."}, "notes": ["Our DFT code projects the states on free atoms' orbitals, made orthogonal by Löwdin's method, and our own script averages over energy, so counts and shares are approximate.", "A shell's centre is the mean energy of the middle 80% of its filled states, over all its element's atoms, and its marks are the means around their 10% and 90% points. Its count includes its share of the bonds, so a formally empty shell has one too.", "Energies are from the Fermi level, and states are counted down to −12 eV, or −17 for Sc 3d, Si 3p and P 3p. A shell may have gaps between its marks, so its centre is a mean and needn't be a level. Weight in a distant band can pull a mark far out, and the centre too.", "Densities of states are of both spins, and are converged to about 5%, except beside narrow peaks and in dips. Those at the Fermi level are averaged over about 0.1 eV, so beside a steep edge they take in its tail.", "The rest of the states lies in shells that aren't named, such as most elements' outer s, or in no orbital, as between the atoms. Most metals' empty p shells aren't projected on, so their neighbours' counts and shares take in part of that weight.", "The d shell of Sc is wide enough to take in part of the neighbours' states, so its weight in the filled states and at the Fermi level can be too high."], "structure": {"cell": {"a": 6.978, "c": 3.659}, "sites": [["Sc", "1a", 0, 0, 0], ["Rh", "3j", 0.4996, 0.0713, 0], ["Rh", "3k", 0.1745, 0.7853, 0.5], ["Si", "1c", "1/3", "2/3", 0], ["P", "3k", 0.3678, 0.1726, 0.5]], "relaxed_in": "r²SCAN", "starting_structure": "a calculated one, made by putting other elements into a structure from the Materials Project or the Crystallography Open Database and relaxing it with the learned potential PET-OMat"}, "values": {"filled_shells": {"Sc 3d": {"electrons_per_atom": 1.8, "centre_eV": -2.94, "lower_mark_eV": -7.7, "upper_mark_eV": -0.6}, "Rh 4d": {"electrons_per_atom": 8.3, "centre_eV": -3.32, "lower_mark_eV": -6.1, "upper_mark_eV": -1.2}, "Si 3p": {"electrons_per_atom": 2.7, "centre_eV": -4.87, "lower_mark_eV": -6.8, "upper_mark_eV": -1.8}, "P 3p": {"electrons_per_atom": 3.4, "centre_eV": -5.2, "lower_mark_eV": -7.1, "upper_mark_eV": -1.7}}, "states_at_the_fermi_level_per_eV_per_atom": 0.57, "mean_states_per_eV_per_atom_in_ranges_from_the_fermi_level": {"−1.5 to 0 eV": 0.52, "−0.3 to 0 eV": 0.51, "0 to 0.3 eV": 0.34, "0 to 1.5 eV": 0.47}, "shares_at_the_fermi_level_percent": {"Rh 4d": 66, "P 3p": 15, "Sc 3d": 9, "Si 3p": 3, "the rest": 7}, "states_at_the_fermi_level_per_eV_per_atom_of_its_element": {"Sc 3d": 0.53, "Rh 4d": 0.69, "Si 3p": 0.21, "P 3p": 0.31}}, "ground_state": {"method": "r²SCAN", "program": "our DFT code", "energy_above_hull_meV_per_atom": 5, "magnetic_order": "none"}, "notes_on_the_results": {"notes": ["Within 1.5 eV of the Fermi level the density of states, per eV and atom and averaged over about 0.1 eV, is highest (0.89) at +1.40 eV. Within 1.5 eV of the Fermi level it is lowest (0.25) at +0.25 eV."]}, "run_times": {"this_property": ["Our DFT code, r²SCAN single point with density of states (11 atoms, 360 k-points, 2,178-point k-mesh for the density of states): 30 s on 16 vCPUs (AMD EPYC)."]}}